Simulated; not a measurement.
{"formula": "K2ZrS3", "space_group": "Cmcm", "property": "Bader charges", "method": {"name": "r²SCAN+rVV10, with Bader's analysis of the density", "program": "our DFT code", "known_error": "In our tests on over 100 crystals, our DFT code's and VASP's mean charges of an element differed by 0.01 e in the median, and by about 0.3 e at most, in perchlorates, where our DFT code's match a calculation with all the electrons."}, "notes": ["Sites are numbered by element in the order of the structure's list, and are given only where an element's atoms differ by 0.05 e or more.", "A Bader charge is not an oxidation state: in a salt it's usually smaller, and in an alloy it also counts how the atoms share the space.", "Our own script averages the atoms' charges, and gives any maximum of the density on a bond between two like atoms of a non-metal or metalloid to those atoms.", "The remaining notes are on the crystal's structure and ground state.", "The gap in r²SCAN+rVV10 is typically 20 to 30% too narrow, by our tests."], "values": {"mean_charges_e": {"K": 0.83, "Zr": 2.1, "S": -1.26}, "charges_of_unlike_sites_e": {"S1": -1.22, "S2": -1.27}, "mean_basin_volumes_Å3": {"K": 22.6, "Zr": 13.8, "S": 37.1}}, "structure": {"cell": {"a": 11.901, "b": 8.382, "c": 6.831}, "sites": [["K", "8g", 0.1623, 0.1657, 0.25], ["Zr", "4c", 0, 0.5896, 0.25], ["S", "4c", 0, 0.8681, 0.25], ["S", "8e", 0.3557, 0, 0]], "relaxed_in": "r²SCAN+rVV10", "starting_structure": "a calculated one from the Open Quantum Materials Database"}, "ground_state": {"method": "r²SCAN+rVV10", "program": "our DFT code", "energy_above_hull_meV_per_atom": 24, "magnetic_order": "none"}, "notes_on_the_results": {"notes": ["The remaining notes are on the crystal's structure and ground state.", "The crystal lies 24 meV per atom above another structure of this formula, one built by analogy with a form of Na₂ZrS₃, in space group C2/m."]}, "run_times": {"this_property": ["Our DFT code, r²SCAN+rVV10 single point with Bader charges (12 atoms, 128 k-points): 56 s on 4 vCPUs (Intel Xeon)."]}}